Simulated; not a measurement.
{"formula": "Ca2Mg5Si8O22(OH)2", "space_group": "C2/m", "property": "relaxed structure and ground state", "method": {"name": "r²SCAN+D3", "program": "dft", "in_general": "The crystal is relaxed with density functional theory in a plane-wave PAW code, using r²SCAN+D3, with spin. That is r²SCAN, a meta-GGA functional, with the D3(BJ) correction for dispersion forces. DFT starts from a learned potential's guess (PET-MAD or PET-OMat) where that lies near the starting structure, and from the starting structure too where the guess goes far. A few collinear magnetic orders are tried wherever a moment survives, and the relaxation keeps the starting symmetry unless such an order lowers it. All this is at 0 K, for perfectly ordered crystals, without zero-point energy, spin–orbit coupling or a Hubbard U. D3 adds an attraction between pairs of atoms, whose strength goes by their elements and their numbers of neighbours. It is used with Becke–Johnson damping and without its three-body term. D4 has one, but its pair terms differ too, since they depend on charges and have other fitted numbers. In the binding between layers, chains or molecules, that difference outweighed the triples in about half of 38 crystals that we compared. For some elements the pairs' strength can change abruptly with the number of neighbours, which put steps of up to 75 meV per atom in the energies of their measured crystals as we scaled the cells. Such steps turned up with Cr, Mn, Fe, Co, Ni, Ge, Mo, Tc, Ru, Pd, In, Sn, W, Re, Tl and Pb, though seldom with some of them."}, "structure": {"cell": {"a": 9.779, "b": 17.969, "c": 5.26, "beta": 104.87}, "sites": [["Ca", "4g", 0, 0.2776, 0], ["Mg", "2c", 0, 0, 0.5], ["Mg", "4g", 0, 0.0875, 0], ["Mg", "4h", 0, 0.1758, 0.5], ["H", "4i", 0.213, 0, 0.2676], ["Si", "8j", 0.2111, 0.3284, 0.6947], ["Si", "8j", 0.2181, 0.4159, 0.2019], ["O", "4i", 0.1115, 0, 0.2165], ["O", "4i", 0.3403, 0, 0.7894], ["O", "8j", 0.1123, 0.0857, 0.7181], ["O", "8j", 0.1183, 0.171, 0.2245], ["O", "8j", 0.1352, 0.2509, 0.7096], ["O", "8j", 0.1516, 0.3643, 0.3966], ["O", "8j", 0.1545, 0.3821, 0.9069]], "relaxed_in": "r²SCAN+D3", "starting_structure": "a measured one from the Crystallography Open Database", "before_relaxation": {"space_group": "C2/m", "cell": {"a": 9.836, "b": 18.045, "c": 5.275, "beta": 104.75}, "sites": [["Ca", "4g", 0, 0.278, 0], ["Mg", "2c", 0, 0, 0.5], ["Mg", "4g", 0, 0.0878, 0], ["Mg", "4h", 0, 0.1765, 0.5], ["H", "4i", 0.196, 0, 0.264], ["Si", "8j", 0.2116, 0.3289, 0.6953], ["Si", "8j", 0.2194, 0.4161, 0.2028], ["O", "4i", 0.1085, 0, 0.2155], ["O", "4i", 0.3377, 0, 0.7928], ["O", "8j", 0.1119, 0.0857, 0.718], ["O", "8j", 0.1187, 0.1709, 0.2244], ["O", "8j", 0.1351, 0.2519, 0.7069], ["O", "8j", 0.1534, 0.3656, 0.3995], ["O", "8j", 0.156, 0.3812, 0.9109]]}}, "values": {"volume_Å3_per_atom": 10.89, "density_g_per_cm3": 3.02, "formation_energy_eV_per_atom": -3.032, "band_gap_eV": 5.85, "least_direct_gap_eV": 5.85, "magnetic_order": "none"}, "measured": ["Measured at an unlisted temperature: a = 9.836 Å, b = 18.045 Å, c = 5.275 Å and β = 104.75° (Merli et al., American Mineralogist 85, 532, 2000; COD 9002334). The relaxed volume is 1.3% smaller. In the measured cell, the relaxed fractional coordinates put every atom but H within 0.04 Å of its measured place, and every H within 0.17 Å. A measured place of H is often rough, above all where it was found with X-rays, which hardly see H and put it too near the atom that it is bonded to."], "notes_on_the_results": {"notes": ["Relaxed Ca₂Mg₅Si₈O₂₂(OH)₂: space group C2/m, 41 atoms in the primitive cell, 10.89 Å³ per atom, 3.02 g/cm³", "Neighbours: Ca has 8 O at 2.31 to 2.72 Å. Mg1, Mg2 and Mg3 have 6 O at 2.01 to 2.12 Å [MgO₆ octahedron, angles 80 to 97°]. H has 1 O at 0.96 Å, and faces 1 O at 2.71 Å (O–H···O 117°). Si1 and Si2 have 4 O at 1.59 to 1.67 Å [SiO₄ tetrahedron, angles 104 to 117°]. O1 has 1 H at 0.96 Å and 3 Mg (1 at 2.06 and 2 at 2.08 Å). O2 has 2 Si at 1.62 Å (138° apart). O3 has 1 Si at 1.60 Å and 3 Mg (2 at 2.06 and 1 at 2.12 Å). O4 has 1 Si at 1.61 Å, 2 Mg at 2.07 Å and 1 Ca at 2.39 Å. O5 has 1 Si at 1.59 Å, 1 Mg at 2.01 Å and 1 Ca at 2.31 Å. O6 and O7 have 2 Si at 1.63 to 1.67 Å (136 to 137° apart) and 1 Ca at 2.54 to 2.72 Å. The shortest Si–Si distance is 3.02 Å, Ca–Si 3.06 Å, Mg–Mg 3.06 Å, Mg–Si 3.18 Å and Ca–Mg 3.20 Å.", "Formation energy: −3.032 eV per atom, from fcc Ca (space group Fm-3m), hcp Mg (space group P6_3/mmc), H₂ molecules, Si (space group Fd-3m) and O₂ molecules.", "Magnetism: no moments survive from a start with parallel spins.", "Band gap (r²SCAN+D3): 5.85 eV, direct, at Γ. The valence bands are as high at the zone-boundary point k = (0, 1, 0), to within 0.01 eV. Here k is in the reciprocal axes of the conventional cell."]}, "run_times": {"this_calculation": ["The learned potential PET-MAD, first guess at the structure, which DFT may not use (41 atoms): 13 s on 4 vCPUs (AMD EPYC).", "r²SCAN+D3 single point, 2 runs (41 atoms): 15 s (24 k-points, spin-polarised) and 20 s (105 k-points) on 16 vCPUs (Intel Xeon).", "r²SCAN+D3 relaxation (41 atoms, 24 k-points, 7 steps): 15 s on 16 vCPUs (Intel Xeon).", "r²SCAN+D3 single point with band energies, 2 runs (41 atoms, 24 k-points): 8 s (bands at 19 k-points) and 31 s (bands at 81 k-points) on 16 vCPUs.", "s-dftd3, D3 dispersion energies at several volumes (41 atoms): 1 s on 4 vCPUs (AMD EPYC).", "Together these used 25 vCPU-minutes."]}}